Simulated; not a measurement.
{"formula": "BaTm2ZnO5", "space_group": "Pnma", "property": "relaxed structure and ground state", "method": {"name": "HSEsol", "program": "our DFT code", "in_general": "The crystal is relaxed with density functional theory in our DFT code, a plane-wave PAW code, using HSEsol, a hybrid of PBEsol with a quarter of exact exchange at short range, with spin. DFT starts from a learned potential's guess (PET-MAD or PET-OMat) where that lies near the starting structure, and from the starting structure too where the guess goes far. A few collinear magnetic orders are tried wherever a moment survives, and the relaxation keeps the starting symmetry unless such an order lowers it. All this is at 0 K, for perfectly ordered crystals, without zero-point energy, spin–orbit coupling, a Hubbard U or long-range dispersion forces. Here r²SCAN relaxes each crystal first and searches its magnetic orders. HSEsol then relaxes it again on a coarser k-mesh, and its energy is corrected to the usual mesh by the change that r²SCAN shows between the two. In HSE06, where we tested it, that leaves an error of about 2 meV per atom in an insulator, and up to 20 in a metal. Where both functionals give a crystal no moments and a gap of over 0.15 eV, and r²SCAN shows that the coarser mesh displaces its structure, that is corrected in the same way.", "caveats": ["Holding 4f in the core can leave false steps in formation energy against La and Lu, which keep it in the valence. We haven't measured them in HSEsol. A frozen 4f shell overstates the lanthanides' contraction. In our r²SCAN tests against measured cells, insulators' volumes were typically 2% too large with Pr or Nd and 1 to 2% too small with Dy to Tm, against 0.5% too large with Y, La or Lu.", "HSEsol keeps HSE06's screening length, which HSE06's authors chose partly by its agreement with 13 solids' measured band gaps, and this crystal may have been among them.", "Our PAW files hold the 4f electrons of Tm in the core, as those of a trivalent ion, so its 4f moments and levels are left out unless a method treats that shell by name."]}, "notes": ["Tm is calculated as trivalent, with its 4f electrons held in the core, so their moment and levels are left out. Its PAW file is pslibrary's, regenerated by Quantum ESPRESSO 7.5's atomic code with an added f projector that was set by agreement with VASP.", "Holding 4f in the core can leave false steps in formation energy against La and Lu, which keep it in the valence. We haven't measured them in HSEsol. A frozen 4f shell overstates the lanthanides' contraction. In our r²SCAN tests against measured cells, insulators' volumes were typically 2% too large with Pr or Nd and 1 to 2% too small with Dy to Tm, against 0.5% too large with Y, La or Lu."], "values": {"volume_Å3_per_atom": 12.92, "density_g_per_cm3": 8.86, "formation_energy_eV_per_atom": -3.149, "band_gap_eV": 4.7, "least_direct_gap_eV": 4.7, "magnetic_order_without_4f_moments": "none"}, "structure": {"cell": {"a": 12.053, "b": 5.584, "c": 6.908}, "sites": [["Ba", "4c", 0.101, 0.25, 0.0779], ["Tm", "4c", 0.2079, 0.25, 0.6214], ["Tm", "4c", 0.4257, 0.25, 0.901], ["Zn", "4c", 0.3493, 0.25, 0.3095], ["O", "4c", 0.3984, 0.25, 0.5788], ["O", "8d", 0.0658, 0.5006, 0.6638], ["O", "8d", 0.2246, 0.5003, 0.3614]], "relaxed_in": "HSEsol", "starting_structure": "a measured one from the Crystallography Open Database", "before_relaxation": {"space_group": "Pnma", "cell": {"a": 12.254, "b": 5.678, "c": 7.019}, "sites": [["Ba", "4c", 0.1001, 0.25, 0.0765], ["Tm", "4c", 0.2065, 0.25, 0.6208], ["Tm", "4c", 0.4278, 0.25, 0.8963], ["Zn", "4c", 0.3445, 0.25, 0.3092], ["O", "4c", 0.4029, 0.25, 0.61], ["O", "8d", 0.0769, 0.526, 0.672], ["O", "8d", 0.231, 0.501, 0.367]]}}, "measured": ["Measured at an unlisted temperature: a = 12.254 Å, b = 5.678 Å and c = 7.019 Å (Kaduk et al., Journal of Research of the National Institute of Standards and Technology, 1999; COD 1521353). The relaxed volume is 4.8% smaller. In the measured cell, the relaxed fractional coordinates put every atom within 0.23 Å of its measured place."], "notes_on_the_results": {"notes": ["Relaxed BaTm₂ZnO₅: space group Pnma, 36 atoms in the primitive cell, 12.92 Å³ per atom, 8.86 g/cm³", "Neighbours: Ba has 11 O at 2.67 to 3.21 Å and 1 Zn at 3.13 Å. Tm1 and Tm2 have 7 O at 2.23 to 2.31 Å and 1 Zn at 2.75 to 2.97 Å. Zn has 5 O (1 at 1.95, 2 at 2.00 and 2 at 2.08 Å) and 2 Tm at 2.75 and 2.97 Å [ZnO₅ square pyramid]. O1 has 1 Zn at 1.95 Å, 2 Tm at 2.25 and 2.31 Å and 3 Ba (1 at 2.67 and 2 at 2.79 Å). O2 and O3 have 1 Zn at 2.00 to 2.08 Å, 3 Tm at 2.23 to 2.31 Å and 2 Ba at 2.83 to 3.21 Å. The shortest Tm–Tm distance is 3.26 Å, Ba–Tm 3.41 Å and Ba–Ba 3.86 Å.", "DFT ends in this structure both from the starting structure and from a learned potential's guess.", "Formation energy: −3.149 eV per atom, from bcc Ba (space group Im-3m), hcp Tm (space group P6_3/mmc, with weak ferromagnetic 5d moments in HSEsol), hcp Zn (space group P6_3/mmc) and O₂ molecules.", "Magnetism: no moments. Tm's 4f moment is left out, since its 4f electrons are held in the core.", "r²SCAN had relaxed the crystal to 13.28 Å³ per atom.", "Band gap (HSEsol): 4.70 eV, direct, at Γ. On this structure r²SCAN's gap is 3.73 eV, and direct."]}, "run_times": {"this_calculation": ["The learned potential PET-OMat, first guess at the structure, which DFT may not use (36 atoms): 8 s on 4 vCPUs (Intel Xeon).", "Our DFT code, r²SCAN single point, 4 runs (36 atoms): from 26 s (80 k-points) to 30 s (24 k-points, spin-polarised) on 16 vCPUs (Intel Xeon), summing to 1.9 min.", "Our DFT code, r²SCAN single point (36 atoms, 8 k-points): 14 s on 4 vCPUs (Intel Xeon).", "Our DFT code, r²SCAN relaxation, 2 runs (36 atoms): 17 s (24 k-points, 5 steps) and 20 s (18 k-points, 6 steps) on 16 vCPUs (Intel Xeon).", "Our DFT code, HSEsol relaxation (36 atoms, 8 k-points, 7 steps): 10 min on 16 vCPUs (Intel Xeon).", "Our DFT code, r²SCAN single point with band energies (36 atoms, 24 k-points, bands at 60 k-points): 20 s on 16 vCPUs (AMD EPYC).", "Our DFT code, r²SCAN single point with band energies (36 atoms, 24 k-points, bands at 4 k-points): 39 s on 4 vCPUs (Intel Xeon).", "Our DFT code, HSEsol single point with band energies (36 atoms, 18 k-points, bands at 1 k-point): 5.2 min on 16 vCPUs (Intel Xeon).", "Together these used 4.9 vCPU-hours."]}}